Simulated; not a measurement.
{"material": "amorphous Sn₇₀W₁₉Zn₁₁ oxide", "family": "amorphous oxide semiconductors", "design": {"base": "Sn", "second": "W", "second_percent": 19, "third": "Zn", "third_percent": 11, "fourth": null, "fourth_percent": 0}, "nominal_atomic_percent": {"O": 67.53, "Sn": 22.73, "W": 6.17, "Zn": 3.57}, "method": "One cell of this glass, which learned potentials quenched from the melt and DFT then relaxed. One cell's values scatter about the glass's. Springs kept the hot anions from pairing. So fast a quench leaves more disorder than a real glass has, and the composition may really crystallise or unmix. VASP then calculated the cells in r²SCAN+rVV10 at one k-point, without spin. A cell counts as relaxed if no force is over 0.15 eV/Å. A learned potential proposes how the ions follow a strain or a field, and directions in which it slides are pinned. That can leave one cell's modulus a fifth too high. The moduli are Voigt's averages, an upper bound. Neighbours are counted within 1.32 times the cation's usual distance to its three nearest anions, and their means are over the cations. The mean bond length averages each kind of bond's median. The formation energy is from the elements' crystals and molecules, whose runs had their own cutoff and k-meshes, with no correction. The electrons' responses are plain r²SCAN's. ε∞ is from our DFT code, by perturbation theory on a 3×3×3 mesh, with the cells as VASP had relaxed them. The ions' part of κ is VASP's, with Born charges from a finite field at one k-point. The spectrum is VASP's, of independent electrons on a 3×3×3 mesh, with the empty bands raised by HSE06's shift. Tauc's line is fitted where α is 30,000 to 200,000 per cm, and no gap is given where it ends well below the cells' lowest transitions. The index is at 633 nm, from our DFT code's ε∞, with that spectrum's dispersion.", "check_against_measurements": {"summary": "Against measurements on dense films and bulk glasses of oxides and oxynitrides, this method's mean error, and its root-mean-square error in a change, were: density 1% low and 5% (45 cases); Young's modulus 18% low and 21% (29 cases); index 1% high and 3% (34 cases); dielectric constant κ 3% low and 37% (76 cases); Tauc gap 13% low and 23% (31 cases, and 1 with no value). Over amorphous materials of all sorts, they were 1% high and 2% for 50 bond lengths, and 1% high and 13% for 53 coordination numbers. No formation energy or thermal conductivity was compared. Those cases had ε∞ from VASP's finite field at one k-point, so the index and κ with our DFT code's ε∞ haven't been compared with measurements.", "properties": {"density": {"bar": "met", "least_change_taken_as_resolved": "12%"}, "Young's modulus": {"bar": "missed, with an error in a change of 21% (23% among films), against a bar of 11% and 64% for predicting no change", "least_change_taken_as_resolved": "26%"}, "refractive index": {"bar": "missed, with an error in a change of 4.1% among films, against a bar of 3.5% and 19% for predicting no change", "least_change_taken_as_resolved": "7%"}, "dielectric constant κ": {"bar": "missed, with an error in a change of 37% (45% among films), against a bar of 15% and 90% for predicting no change", "least_change_taken_as_resolved": "57%"}, "mean bond length": {"bar": "missed, with an error in a change of 2.7% among films, against a bar of 2% and 22% for predicting no change", "least_change_taken_as_resolved": "4%"}, "mean coordination number": {"bar": "missed, with an error in a change of 13% (15% among films), against a bar of 10% and 69% for predicting no change", "least_change_taken_as_resolved": "17%"}}}, "atoms_in_the_cell": {"O": 68, "Sn": 23, "W": 6, "Zn": 4}, "density_g_per_cm3": 6.624, "youngs_modulus_gpa": 119.935, "mean_coordination": 5.667, "mean_bond_length_angstrom": 2.028, "formation_energy_ev_per_atom": -1.845, "static_dielectric_constant": 16.113, "refractive_index": 2.106, "tauc_gap_ev": 3.358, "bulk_modulus_gpa": 92.106, "shear_modulus_gpa": 46.741, "electronic_dielectric_constant": 4.239, "hse06_gap_between_levels_at_gamma_ev": 3.22, "failures": [], "structure_from_the_learned_potential": {"cubic_cell_side_angstrom": 10.935, "positions_angstrom": {"O": [[1.961, 9.161, 1.398], [3.456, 0.631, 1.776], [7.76, 6.625, 7.42], [8.935, 1.566, 8.642], [6.929, 3.187, 10.021], [0.673, 6.339, 8.294], [2.341, 6.136, 1.621], [5.5, 9.997, 6.265], [0.208, 3.45, 8.399], [5.224, 0.287, 8.992], [7.686, 10.325, 8.169], [4.737, 5.988, 10.768], [4.833, 4.606, 2.164], [3.267, 6.553, 7.108], [5.542, 5.086, 8.074], [5.054, 9.329, 0.348], [7.27, 6.32, 10.359], [2.754, 0.002, 10.318], [5.419, 8.066, 8.82], [8.646, 0.967, 2.324], [4.575, 7.607, 2.093], [3.251, 3.002, 3.716], [1.662, 4.74, 5.609], [9.028, 1.542, 5.486], [10.681, 5.038, 2.964], [0.362, 10.225, 9.281], [4.102, 3.807, 6.372], [8.792, 3.857, 4.194], [9.323, 6.412, 1.34], [6.893, 0.421, 4.461], [2.585, 4.96, 9.59], [0.13, 7.547, 10.9], [3.238, 6.397, 4.297], [1.318, 0.042, 3.939], [4.716, 10.215, 3.552], [7.35, 0.429, 0.003], [0.497, 2.504, 5.19], [5.726, 7.856, 4.533], [9.807, 9.836, 1.07], [6.234, 2.837, 4.914], [7.707, 8.623, 0.267], [1.515, 2.107, 9.977], [7.602, 3.765, 7.273], [9.827, 4.572, 6.563], [7.892, 8.923, 5.379], [4.242, 2.976, 0.142], [9.421, 5.458, 9.282], [2.939, 7.99, 9.65], [0.019, 0.898, 7.228], [0.707, 0.784, 1.329], [3.075, 10.245, 7.807], [3.738, 1.085, 5.308], [9.796, 10.068, 3.805], [0.151, 6.732, 5.585], [5.866, 2.059, 7.392], [0.175, 7.962, 3.037], [2.72, 1.927, 7.427], [5.982, 5.34, 5.179], [6.012, 1.815, 2.417], [10.353, 9.554, 6.274], [2.068, 8.484, 5.54], [0.326, 4.841, 0.125], [9.29, 8.269, 8.693], [6.79, 6.385, 2.333], [7.137, 9.598, 2.607], [7.723, 3.643, 1.94], [8.727, 6.609, 4.374], [2.027, 3.168, 1.397]], "Sn": [[4.106, 6.423, 8.905], [9.124, 7.277, 10.46], [10.742, 4.51, 4.843], [2.487, 2.833, 5.543], [7.782, 2.154, 3.72], [7.421, 4.982, 8.894], [9.886, 8.231, 4.706], [4.367, 1.392, 3.453], [10.743, 0.426, 5.172], [6.053, 7.439, 0.654], [0.432, 9.943, 2.454], [5.067, 6.196, 3.465], [9.679, 10.221, 8.101], [8.493, 5.329, 2.764], [4.156, 9.581, 9.478], [3.831, 9.466, 1.933], [9.614, 2.675, 7.141], [1.664, 0.655, 8.566], [3.314, 4.702, 0.754], [6.031, 3.268, 0.978], [0.428, 6.422, 1.645], [4.43, 0.654, 7.097], [7.006, 1.242, 9.044]], "W": [[2.184, 6.781, 5.701], [0.708, 4.887, 9.323], [5.86, 3.839, 6.37], [8.122, 10.437, 1.364], [6.341, 9.656, 4.714], [2.141, 1.551, 0.661]], "Zn": [[7.206, 6.825, 5.601], [7.216, 8.409, 8.179], [9.78, 6.441, 7.436], [1.342, 8.855, 10.314]]}}, "structure_relaxed_by_dft": {"cubic_cell_side_angstrom": 10.912, "positions_angstrom": {"O": [[1.968, 9.142, 1.38], [3.453, 0.626, 1.801], [7.727, 6.622, 7.417], [8.907, 1.655, 8.665], [6.85, 3.182, 9.992], [0.689, 6.302, 8.284], [2.34, 6.164, 1.584], [5.486, 9.955, 6.274], [0.23, 3.418, 8.3], [5.25, 0.259, 8.959], [7.734, 10.316, 8.145], [4.736, 5.975, 10.742], [4.814, 4.585, 2.15], [3.244, 6.543, 7.094], [5.523, 5.076, 8.056], [5.04, 9.314, 0.35], [7.246, 6.319, 10.332], [2.793, 0.096, 10.297], [5.401, 8.06, 8.798], [8.628, 0.964, 2.326], [4.561, 7.599, 2.1], [3.248, 3.008, 3.727], [1.641, 4.731, 5.617], [9.006, 1.532, 5.48], [10.667, 5.019, 2.95], [0.379, 10.214, 9.288], [4.083, 3.82, 6.382], [8.761, 3.83, 4.172], [9.293, 6.381, 1.331], [6.893, 0.413, 4.487], [2.605, 4.935, 9.559], [0.113, 7.546, 10.891], [3.216, 6.335, 4.281], [1.34, 0.009, 3.956], [4.714, 10.182, 3.577], [7.323, 0.43, 0.014], [0.496, 2.487, 5.154], [5.723, 7.823, 4.527], [9.805, 9.834, 1.043], [6.167, 2.808, 4.869], [7.702, 8.618, 0.274], [1.471, 2.158, 9.991], [7.574, 3.768, 7.242], [9.778, 4.582, 6.519], [7.901, 8.893, 5.375], [4.174, 2.913, 0.173], [9.398, 5.412, 9.26], [2.931, 7.976, 9.626], [0.01, 0.882, 7.224], [0.751, 0.809, 1.368], [3.041, 10.237, 7.807], [3.692, 1.063, 5.313], [9.775, 10.063, 3.774], [0.151, 6.745, 5.576], [5.862, 2.042, 7.351], [0.183, 7.949, 3.022], [2.722, 1.955, 7.44], [5.98, 5.303, 5.141], [5.993, 1.774, 2.407], [10.372, 9.514, 6.236], [2.116, 8.488, 5.507], [0.336, 4.822, 0.112], [9.318, 8.22, 8.659], [6.767, 6.365, 2.32], [7.124, 9.567, 2.622], [7.686, 3.63, 1.919], [8.702, 6.593, 4.339], [2.004, 3.218, 1.435]], "Sn": [[4.102, 6.415, 8.879], [9.1, 7.251, 10.435], [10.716, 4.486, 4.819], [2.48, 2.843, 5.552], [7.75, 2.134, 3.716], [7.398, 4.974, 8.879], [9.856, 8.217, 4.673], [4.355, 1.391, 3.477], [10.729, 0.425, 5.159], [6.04, 7.431, 0.658], [0.447, 9.938, 2.434], [5.049, 6.176, 3.459], [9.717, 10.142, 8.063], [8.462, 5.301, 2.747], [4.138, 9.576, 9.463], [3.828, 9.456, 1.943], [9.563, 2.685, 7.118], [1.654, 0.705, 8.582], [3.301, 4.708, 0.741], [5.989, 3.229, 0.977], [0.423, 6.409, 1.635], [4.415, 0.642, 7.088], [7.008, 1.235, 9.028]], "W": [[2.167, 6.78, 5.682], [0.723, 4.83, 9.284], [5.844, 3.816, 6.349], [8.113, 10.404, 1.364], [6.333, 9.624, 4.715], [2.174, 1.607, 0.683]], "Zn": [[7.196, 6.784, 5.594], [7.185, 8.418, 8.139], [9.76, 6.435, 7.421], [1.333, 8.818, 10.283]]}}, "run_times": ["r²SCAN response to a field in our DFT code, 4 runs (96 to 101 atoms): 28 to 36 s each on one H100."]}